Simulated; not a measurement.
{"material": "Hf3P2", "space_group": "Pnma (62)", "method": "Plane-wave PAW DFT in our DFT code, on a perfect, fully ordered crystal, which may really be disordered, or stable only at another pressure or temperature. The main method, r²SCAN, relaxed it at 0 K within its space group, and searched its primitive cell for a lower electronic or magnetic state. Its Fermi surface is in r²SCAN, PBEsol, LAK (the meta-GGA of Lebeda, Aschebrock and Kümmel), HSE06 and r²SCAN with spin–orbit coupling, all from that structure and any moments, with no further search. Spin–orbit coupling is left out unless it's named. The interpolated bands were cut into sheets at a row of energies, for a thermal mean at 295 K, and Chambers's formula was summed over the electrons' semiclassical orbits on them, without magnetic breakdown. Except in any section on phonons, the scattering isn't calculated. Every state is assumed to have either the same mean free path λ or the same relaxation time, whose size then cancels from the weak-field Hall coefficient. In r²SCAN with spin–orbit coupling the sheets are the program's coarser ones, since the run with the usual ones failed. The Hall tensors for assumed scattering in r²SCAN with spin–orbit coupling, at 295 K, and any bands' parts of them, come instead from further runs, in which our own code summed the weak-field limit of Chambers's formula over the sheets' triangles, with no orbits. Those sheets were cut at the usual accuracy, though in r²SCAN with spin–orbit coupling without the program's optional refinement.", "definitions": "The Hall tensor R is that of E = (R B) × J, and is negative for electrons. Its mean is a third of its trace. The Hall density is 1/|eR|, from that mean, and counts the carriers only for a single round pocket. ρλ is the resistivity times an equal path, and its mean is that of the mean conductivity. The Hall mobility is the size of the mean R over the mean resistivity, so in an anisotropic metal it mixes directions. It's left out where the anisotropy is extreme, or puts it above the mobility for every choice of axes. The ballistic conductance is per area of the named plane. x lies along a, y in the plane of a and b, and z at right angles to both.", "tests": "Our tests, as shares of a Hall tensor's largest component (or of 0.5e-10 m³/C, if that is more), for assumed scattering: in the main method, finer meshes and sheets moved about 4,000 metals' tensors at 0 K by a median 0.3%, about one in 100 by over 10%, and the worst by 56%. Our own sum over the triangles stands in for the orbits where the usual sheets failed, where ρλ differs over tenfold between directions, or where the tensors at 0 and 295 K lie very far apart. In PBEsol, VASP with BoltzTraP2 repeated 131 cells of up to 8 atoms within a median 2.5% for equal paths and 5% for equal times, though a tenth were over about 20% off, and the worst 73%. The finer settings moved the mean transverse magnetoresistance at 100 T nm by a median 0.3% of itself and up to 20%, where it's over 0.001%. HSE06's k-mesh is twice as coarse as the others', and neither it nor the phonons' meshes were tested.", "lab_check": "Our Hall coefficients missed their lab check, which was fixed beforehand for equal paths. In 15 nonmagnetic compounds at room temperature, two of them silicides and none an aluminide, the main method's differed from the measured ones by a median 59%, with one sign wrong, and 5 of 14 elements' signs were wrong too. For equal times the compounds' differed by 57%, with no sign wrong. With the phonons' own scattering they differed by 39%, with no sign wrong, in the 14 that gave a value. Most of the measurements are of films or were read off figures, and three doubtful ones were left out. Other studies of three of our worst misses, which we looked for only afterwards, differ from those used by up to tenfold and lie nearer to ours, so these figures may overstate our errors up to twofold.", "series": ["The Hf–P system: Hall coefficients"], "with_the_phonons'_scattering": "Its phonons weren't calculated, so its stability is unchecked too.", "Hall_coefficient_at_295_K_for_assumed_scattering_1e-10_m3_C": {"r²SCAN": {"equal_mean_free_paths": {"field along a": -6.87, "field along b": -21.9, "field along c": -3.61, "mean": -10.8}, "equal_relaxation_times": {"field along a": -11.2, "field along b": -31.8, "field along c": -0.084, "mean": -14.4}}, "PBEsol": {"equal_mean_free_paths": {"field along a": -6.33, "field along b": -18.2, "field along c": -1.58, "mean": -8.72}, "equal_relaxation_times": {"field along a": -9.92, "field along b": -28.3, "field along c": 2.62, "mean": -11.9}}, "LAK": {"equal_mean_free_paths": {"field along a": -7.48, "field along b": -23.0, "field along c": -5.95, "mean": -12.2}, "equal_relaxation_times": {"field along a": -11.0, "field along b": -31.5, "field along c": -2.22, "mean": -14.9}}, "HSE06": {"equal_mean_free_paths": {"field along a": -7.84, "field along b": -24.4, "field along c": -7.08, "mean": -13.1}, "equal_relaxation_times": {"field along a": -10.3, "field along b": -33.0, "field along c": -2.35, "mean": -15.2}}, "r²SCAN with spin–orbit coupling": {"equal_mean_free_paths": {"field along a": -8.23, "field along b": -26.3, "field along c": -6.7, "mean": -13.7}, "equal_relaxation_times": {"field along a": -14.4, "field along b": -40.4, "field along c": -5.88, "mean": -20.2}}}, "its_mean_for_equal_paths": {"sign": "All 5 methods with a value have it negative, though they share that assumption.", "range_across_methods_1e-10_m3_C": 4.98, "as_percent_of_their_mean_size": 43.0}, "from_that_mean": {"r²SCAN": {"sign": "as of electrons", "Hall_density_1e22_per_cm3": 0.578, "Hall_density_per_atom": 0.103, "Hall_mobility_for_each_nm_of_path_cm2_V_s": 3.75}, "PBEsol": {"sign": "as of electrons", "Hall_density_1e22_per_cm3": 0.716, "Hall_density_per_atom": 0.128, "Hall_mobility_for_each_nm_of_path_cm2_V_s": 3.2}, "LAK": {"sign": "as of electrons", "Hall_density_1e22_per_cm3": 0.513, "Hall_density_per_atom": 0.0919, "Hall_mobility_for_each_nm_of_path_cm2_V_s": 4.31}, "HSE06": {"sign": "as of electrons", "Hall_density_1e22_per_cm3": 0.476, "Hall_density_per_atom": 0.0852, "Hall_mobility_for_each_nm_of_path_cm2_V_s": 4.61}, "r²SCAN with spin–orbit coupling": {"sign": "as of electrons", "Hall_density_1e22_per_cm3": 0.455, "Hall_density_per_atom": 0.0814, "Hall_mobility_for_each_nm_of_path_cm2_V_s": 4.32}}, "by_band_in_r²SCAN_for_equal_paths": {"about": "The bands near the Fermi level, upwards in energy, but for those with next to no part. Two that a screw axis sticks together on a face of the zone count as one.", "bands": [{"percent_of_the_conductivity": 1.4, "part_of_the_mean_Hall_coefficient_1e-10_m3_C": 1.31}, {"percent_of_the_conductivity": 36.6, "part_of_the_mean_Hall_coefficient_1e-10_m3_C": 3.15}, {"percent_of_the_conductivity": 54.3, "part_of_the_mean_Hall_coefficient_1e-10_m3_C": -12.4}, {"percent_of_the_conductivity": 7.6, "part_of_the_mean_Hall_coefficient_1e-10_m3_C": -2.83}]}, "magnetoresistance": {"about": "The rise of the resistivity in a field, in % and to no finer than 0.001, for equal paths. It depends only on the field times the path. A mean is over fields and currents along x, y and z. These values have no lab check.", "transverse_mean": {"r²SCAN": {"100 T nm": 3.1, "1000 T nm": 59.0}, "PBEsol": {"100 T nm": 3.3, "1000 T nm": 63.0}, "LAK": {"100 T nm": 2.8, "1000 T nm": 55.0}, "HSE06": {"100 T nm": 2.8, "1000 T nm": 55.0}, "r²SCAN with spin–orbit coupling": {"100 T nm": 3.0, "1000 T nm": 65.0}}, "longitudinal_mean": {"r²SCAN": {"100 T nm": 1.2, "1000 T nm": 17.0}, "PBEsol": {"100 T nm": 1.2, "1000 T nm": 18.0}, "LAK": {"100 T nm": 1.0, "1000 T nm": 16.0}, "HSE06": {"100 T nm": 1.0, "1000 T nm": 17.0}, "r²SCAN with spin–orbit coupling": {"100 T nm": 0.75, "1000 T nm": 13.0}}, "in_r²SCAN_at_100_T_nm": {"field along x": {"current along x": 1.0, "current along y": 2.7, "current along z": 2.8}, "field along y": {"current along x": 2.8, "current along y": 1.4, "current along z": 2.7}, "field along z": {"current along x": 3.5, "current along y": 4.1, "current along z": 1.1}}}, "Fermi_surface": {"r²SCAN": {"rho_lambda_1e-16_ohm_m2": {"along a": 28.4, "along b": 32.1, "along c": 26.5, "mean": 28.8}, "mean_speed_1e5_m_s": 3.52, "ballistic_conductance_1e15_S_m2": {"(001)": 0.267, "(100)": 0.255, "(010)": 0.235, "(110)": 0.24, "(101)": 0.268, "(011)": 0.243, "(111)": 0.248}}, "PBEsol": {"rho_lambda_1e-16_ohm_m2": {"along a": 28.3, "along b": 29.8, "along c": 24.3, "mean": 27.3}, "mean_speed_1e5_m_s": 3.26, "ballistic_conductance_1e15_S_m2": {"(001)": 0.289, "(100)": 0.263, "(010)": 0.254, "(110)": 0.256, "(101)": 0.282, "(011)": 0.262, "(111)": 0.264}}, "LAK": {"rho_lambda_1e-16_ohm_m2": {"along a": 28.4, "along b": 29.8, "along c": 26.6, "mean": 28.2}, "mean_speed_1e5_m_s": 3.69, "ballistic_conductance_1e15_S_m2": {"(001)": 0.268, "(100)": 0.259, "(010)": 0.249, "(110)": 0.251, "(101)": 0.269, "(011)": 0.256, "(111)": 0.259}}, "HSE06": {"rho_lambda_1e-16_ohm_m2": {"along a": 29.0, "along b": 28.5, "along c": 27.7, "mean": 28.4}, "mean_speed_1e5_m_s": 4.21, "ballistic_conductance_1e15_S_m2": {"(001)": 0.261, "(100)": 0.255, "(010)": 0.255, "(110)": 0.256, "(101)": 0.262, "(011)": 0.261, "(111)": 0.263}}, "r²SCAN with spin–orbit coupling": {"rho_lambda_1e-16_ohm_m2": {"along a": 32.1, "along b": 32.5, "along c": 30.8, "mean": 31.8}, "mean_speed_1e5_m_s": 3.22, "ballistic_conductance_1e15_S_m2": {"(001)": 0.232, "(100)": 0.227, "(010)": 0.223, "(110)": 0.225, "(101)": 0.236, "(011)": 0.23, "(111)": 0.233}}}, "at_0_K": {"Hall_coefficient_1e-10_m3_C": {"r²SCAN": {"equal_mean_free_paths": {"field along a": -13.0, "field along b": -24.8, "field along c": -10.8, "mean": -16.2}, "equal_relaxation_times": {"field along a": -14.8, "field along b": -33.1, "field along c": -2.4, "mean": -16.8}}}, "largest_change_of_a_component_with_finer_meshes_and_sheets_in_r²SCAN": {"equal_mean_free_paths": {"1e-10_m3_C": 0.029, "percent_of_the_largest_component": 0.1}, "equal_relaxation_times": {"1e-10_m3_C": 0.063, "percent_of_the_largest_component": 0.2}}}, "copper_calculated_likewise": {"Hall_coefficient_at_295_K_1e-10_m3_C": {"with_the_phonons'_scattering": {"r²SCAN": -0.399, "PBEsol": -0.389, "RPBE": -0.477}, "equal_mean_free_paths": {"r²SCAN": -0.357, "PBEsol": -0.358, "LAK": -0.35, "HSE06": -0.375}, "equal_relaxation_times": {"r²SCAN": -0.452, "PBEsol": -0.453, "LAK": -0.444, "HSE06": -0.472}}, "transverse_magnetoresistance_at_100_T_nm_percent": {"r²SCAN": 0.027, "PBEsol": 0.027, "LAK": 0.027, "HSE06": 0.028}}, "structure_in_r²SCAN": {"conventional_cell": {"lengths_A": [10.173, 3.584, 9.8202], "angles_deg": [90.0, 90.0, 90.0]}, "primitive_vectors_A": [[10.173, 0.0, 0.0], [0.0, 3.584, 0.0], [0.0, 0.0, 9.8202]], "fractional_sites": [["Hf", 0.0454, 0.25, 0.1268], ["Hf", 0.4546, 0.75, 0.6268], ["Hf", 0.9546, 0.75, 0.8732], ["Hf", 0.5454, 0.25, 0.3732], ["Hf", 0.2162, 0.25, 0.798], ["Hf", 0.2838, 0.75, 0.298], ["Hf", 0.7838, 0.75, 0.202], ["Hf", 0.7162, 0.25, 0.702], ["Hf", 0.3746, 0.25, 0.0658], ["Hf", 0.1254, 0.75, 0.5658], ["Hf", 0.6254, 0.75, 0.9342], ["Hf", 0.8746, 0.25, 0.4342], ["P", 0.307, 0.25, 0.5013], ["P", 0.193, 0.75, 0.0013], ["P", 0.693, 0.75, 0.4987], ["P", 0.807, 0.25, 0.9987], ["P", 0.4727, 0.25, 0.8222], ["P", 0.0273, 0.75, 0.3222], ["P", 0.5273, 0.75, 0.1778], ["P", 0.9727, 0.25, 0.6778]]}, "run_times": ["r²SCAN relaxation of the crystal, with a search for lower electronic states, in our DFT code (20 atoms): 301 s on 32 vCPUs (AMD EPYC).", "r²SCAN Fermi sheets at 295 K, with their orbits in a magnetic field, in our DFT code (20 atoms): 610 s on 16 vCPUs (Intel Xeon).", "r²SCAN Fermi sheets at 0 K, with their orbits in a magnetic field, in our DFT code, 2 runs (20 atoms): 112 to 390 s each on 16 vCPUs (AMD EPYC 9755, Intel Xeon).", "PBEsol Fermi sheets at 295 K, with their orbits in a magnetic field, in our DFT code (20 atoms): 378 s on 16 vCPUs (Intel Xeon).", "LAK Fermi sheets at 295 K, with their orbits in a magnetic field, in our DFT code (20 atoms): 443 s on 16 vCPUs (Intel Xeon).", "HSE06 Fermi sheets at 295 K, with their orbits in a magnetic field, in our DFT code (20 atoms): 303 s on 16 vCPUs (AMD EPYC 9R45).", "r²SCAN with spin–orbit coupling Fermi sheets at 295 K, with their orbits in a magnetic field, in our DFT code, in which at least one calculation stopped for want of memory: 918 s on 16 vCPUs (AMD EPYC 9755).", "r²SCAN with spin–orbit coupling Fermi sheets at 295 K, with their orbits in a magnetic field, in our DFT code (20 atoms): 383 s on 16 vCPUs (Intel Xeon).", "r²SCAN with spin–orbit coupling Fermi sheets at 295 K, for the sum over their triangles, in our DFT code (20 atoms): 758 s on 16 vCPUs (Intel Xeon)."]}